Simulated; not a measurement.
{"formula": "Ag2FeSnS4", "space_group": "I-42m", "property": "surface energy and band edges", "of": {"face": "(0 0 1)", "termination": "half a plane of Ag, with 2 S at 1.62 Å beneath it as cut", "pattern": "2 of 2 that end so"}, "method": {"name": "r²SCAN on a slab, with HSE06 for the band edges that are marked so", "program": "dft", "known_error": "Magnets with a gap are untested, and on ten faces of other crystals ionisation energies were on average 0.8 eV too low in r²SCAN and 0.4 eV off in HSE06, and up to 1.7 and 1.1 too low."}, "notes": ["The slab was started in the crystal's magnetic order, and no other was tried at the face.", "The moments are sizes, for each element's outermost atoms, however deep those lie. Each is within a sphere whose radius is about 0.4 of its atom's shortest bond, so a change in that bond at the face changes the value by that alone.", "The cut leaves half of one plane on each side, and a face that ends in a whole plane can have very different values.", "The cut breaks 13.0 Ag–S (2.54 Å) bonds per nm², for the two new faces together.", "The slab's atoms weren't shaken in DFT, so any distortion that orders the orbitals at the face may have been missed. In our tests with a U on six faces whose ions have a choice of orbitals, shaking lowered two surface energies, by 12 and 23%.", "The slab is bare and stoichiometric. A learned potential (PET-OMat) chose its cut and starting positions, from which r²SCAN relaxed it, with its middle held. A reconstruction may have been missed.", "The values leave out spin–orbit coupling.", "The remaining notes are on the crystal's structure and ground state.", "r²SCAN can choose the wrong magnetic order, or give one to a crystal that really has none."], "caution": "Some of these results are doubtful; see the notes after them.", "structure": {"cell": {"a": 5.542, "c": 11.906}, "sites": [["Ag", "4d", 0, 0.5, 0.25], ["Fe", "2a", 0, 0, 0], ["Sn", "2b", 0, 0, 0.5], ["S", "8i", 0.2407, 0.2407, 0.1139]], "relaxed_in": "r²SCAN", "starting_structure": "a calculated one from the Materials Project", "slab": {"atoms": 48, "thickness_A": 17.9, "surface_cell": {"a": 5.54, "b": 11.08, "gamma": 90.0}}}, "values": {"surface_energy_J_per_m2": 0.38, "ionisation_energy_eV": 4.78, "electron_affinity_eV": 4.11, "ionisation_energy_hse06_eV": 5.71, "electron_affinity_hse06_eV": 4.0, "gap_at_face_eV": 0.68, "tensile_surface_stress_averaged_over_directions_N_per_m": -0.3, "outer_atoms_move_out_from_slab_middle_A": {"Ag": -1.18}, "moment_within_spheres_of_topmost_atoms_μB": {"Fe": 3.3}, "their_moment_within_spheres_in_the_crystal_μB": {"Fe": 3.27}}, "ground_state": {"method": "r²SCAN", "program": "dft", "energy_above_hull_meV_per_atom": 26, "magnetic_order": "antiferromagnetic"}, "notes_on_the_results": {"notes": ["Relaxing moves Ag atoms by up to 1.2 Å, so the values are of a face that has rearranged, and may no longer end as it was cut.", "Another cut of this face gives 0.38 J/m².", "The remaining notes are on the crystal's structure and ground state.", "Without a U, the gap in r²SCAN of a compound with moments on an open d shell can be several times too narrow."]}, "run_times": {"this_property": ["The learned potential PET-OMat, first guess at the structure, which DFT may not use (16 atoms): 7 s on 4 vCPUs (Intel Xeon).", "The learned potential PET-OMat, screening and relaxations of candidate slabs, 3 runs (at most 96 atoms): from 1.8 min (1 face) to 7.2 min (13 faces) on 16 vCPUs, summing to 11 min.", "r²SCAN relaxation in a fixed cell, 10 runs (spin-polarised, cell with vacuum): from 41 s (32 atoms, 8 k-points, 5 steps) to 9.6 min (64 atoms, 16 k-points, 6 steps) on 16 vCPUs (AMD EPYC), summing to 38 min.", "r²SCAN relaxation in a fixed cell (96 atoms, 16 k-points, spin-polarised, cell with vacuum, 10 steps): 12 min on 32 vCPUs (AMD EPYC).", "r²SCAN single point, 23 runs (spin-polarised): from 16 s (16 atoms, 108 k-points) to 41 min (80 atoms, 40 k-points, cell with vacuum) on 16 vCPUs, summing to 1.9 h.", "r²SCAN single point, 2 runs (96 atoms, 36 k-points, spin-polarised, cell with vacuum): 14 to 28 min each on 32 vCPUs (Intel Xeon).", "r²SCAN single point with band energies, 5 runs (spin-polarised): from 15 s (16 atoms, 64 k-points, bands at 1 k-point) to 8.6 min (80 atoms, 12 k-points, bands at 17 k-points, cell with vacuum) on 16 vCPUs (AMD EPYC), summing to 20 min.", "r²SCAN single point with band energies (16 atoms, 25 k-points, bands at 1 k-point, spin-polarised): 23 s on 4 vCPUs (AMD EPYC).", "HSE06 single point with band energies (16 atoms, 25 k-points, bands at 5 k-points, spin-polarised): 76 s on 16 vCPUs (AMD EPYC).", "HSE06 single point, 3 runs (6 k-points, spin-polarised, cell with vacuum): from 3.8 min (32 atoms) to 12 min (48 atoms) on 16 vCPUs (AMD EPYC), summing to 20 min.", "Together these used 84 vCPU-hours.", "These runs were for 6 cuts of its faces together."]}}